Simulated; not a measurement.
{"material": "amorphous SiO₂/largely crystalline HfO₂ with an oxide layer of 50% Dy and 50% Pr", "family": "dipole layers between amorphous silica and largely crystalline hafnia", "design": {"dopant": "Pr", "codopant": "Dy", "share": 50}, "added_cations_1e14_per_cm2": {"Dy": 3.63, "Pr": 3.63}, "method": "Learned potentials made this structure. NEP89 quenched the two films, and PET-MAD relaxed them, and then, with every mass set to 25 u, melted the middle of the stack at 5000 K, held it at 3200 K for 4.5 ps, cooled it to 1400 K in 9 ps and then to 100 K, and relaxed it. r²SCAN in our DFT code at 500 eV (PAW, Γ point, dipole correction) then relaxed it for up to 12 steps, towards 0.12 eV/Å. Atoms tagged 0 stayed where the potentials put them, and those tagged 2 moved as one body. The undoped stacks' and crystalline oxides' values were calculated beforehand in our DFT code, with the same PAW files. A threshold shift is the vacuum step of a blank, which is the same stack with a layer of HfO₂, less this stack's. The learned potential is poor for open 4f shells, so it melted Y in place of Dy, and only the DFT relaxation tells the two apart. There Dy is trivalent, with its 4f electrons held in the core, so their levels are left out of the gap. The learned potential is poor for open 4f shells, so it melted La in place of Pr, and only the DFT relaxation tells the two apart. There Pr is trivalent, with its 4f electrons held in the core, so their levels are left out of the gap.", "check_against_measurements": "This method missed its check: for six elements, differences between mean shifts were 0.32 V off, where 0.25 was allowed and predicting no change gives 0.44. That supports a large change's direction, and not its size. The other quantities are unchecked. Measured with Dy alone, in other stacks: about −0.25 V from a 1 nm cap, of which an unknown share reached the interface (Van Elshocht et al., Journal of Vacuum Science and Technology B 27, 209, 2009). No measured shift was compared for Pr.", "limits": "There is no silicon channel, gate metal or fixed charge, and the layer was put at the interface by hand. The potentials have no explicit long-range electrostatics. PET-MAD's energies favour large dipoles more than r²SCAN's do, so it probably exaggerates differences between layers. The slab's free faces can set its gap. The melt's height is fixed by an assumed volume for each oxide, which the added thickness mostly repeats.", "note": "This is one small glass. Its step scatters from glass to glass by 0.6 to 1.2 V, depending on the layer, so only the mean of many is a prediction. A state's shares are as our DFT code divides it among the atoms, and another division would give other shares.", "caution": "Some of these results are doubtful; see the notes after them.", "zero_of_the_shifts": "The blank only adds HfO₂ to HfO₂, which should shift nothing, yet its vacuum step lies 0.26 ± 0.05 V from that of the stack with no layer, for an unknown cause. So the zero of these shifts is unsure by about that much, and those from the blank were mostly more negative than the measured ones.", "threshold_shift_of_all_cells_V": {"mean": -0.549, "standard_error": 0.068, "cells": 128, "mean_from_the_stack_with_no_layer": -0.284}, "r2SCAN": {"vacuum_step_hafnia_less_silica_eV": -1.8, "slab_gap_eV": 4.173, "highest_filled_state_shares": {"O": 0.93, "Si": 0.0, "Hf": 0.02, "Pr": 0.01, "Dy": 0.03}, "lowest_empty_state_shares": {"O": 0.4, "Si": 0.0, "Hf": 0.59, "Pr": 0.0, "Dy": 0.0}, "threshold_shift_V": 0.23, "largest_force_left_eV_per_angstrom": 0.397, "dopants": {"Dy": {"effective_coordination_number": 5.39, "oxygen_bond_angstrom": 2.257, "share_of_its_oxygens_on_Si": 0.44, "share_of_its_oxygens_on_Hf": 0.38}, "Pr": {"effective_coordination_number": 5.08, "oxygen_bond_angstrom": 2.369, "share_of_its_oxygens_on_Si": 0.47, "share_of_its_oxygens_on_Hf": 0.53}}, "Si_O_Si_bridges": 42, "oxygens_on_one_Si": 12, "O_O_bonds": 0}, "structure_from_the_learned_potentials": {"cell_angstrom": [10.5, 10.5, 29.0], "elements": "O Si Si O O Si Si O O Si O O O O O O Si Si O O O O O Si O O O O O Si O O Si Si Si O O O O O Si O Si O O Si O Si O O O O O O Si Si Si O Si O Si O O O O O Si Si Si O O O O O O O Hf O O Hf Hf O Hf O Hf O O Hf O O O Hf O O Hf O Hf O O Hf O O O O Hf O O O Hf Hf O O O Hf O Hf O Hf O O O Hf O Hf O Hf O O O Hf O O Hf O O Hf O Hf O O O Hf O O O O O Pr O Dy Dy O Pr O O O O Dy O O Dy Pr O Pr", "tags": "01110110100100100000110011110000010110001101001101000110001101001101100012212112121121211212222111121122221221122221211121122112121112212211212211111111111111111111", "positions_angstrom": [[3.617, 1.126, 7.406], [9.059, 1.293, 15.417], [7.228, 2.023, 11.042], [7.949, 0.935, 10.069], [2.63, 7.328, 5.58], [6.893, 5.911, 11.692], [1.605, 1.079, 10.929], [6.095, 4.151, 5.817], [9.394, 7.939, 13.825], [1.507, 3.139, 6.202], [9.418, 0.23, 6.034], [1.861, 8.142, 10.019], [2.141, 4.634, 5.963], [0.182, 6.115, 6.026], [6.141, 2.887, 10.178], [10.441, 2.784, 5.87], [6.279, 2.517, 6.007], [1.749, 6.162, 6.356], [7.219, 9.412, 6.885], [8.988, 1.961, 7.956], [2.165, 7.679, 12.65], [8.17, 5.54, 10.779], [2.459, 2.173, 5.306], [8.832, 9.543, 6.986], [9.505, 8.648, 18.278], [4.203, 8.544, 11.015], [9.38, 7.84, 11.01], [2.596, 4.985, 13.485], [9.32, 8.074, 6.59], [2.61, 7.685, 8.675], [4.846, 8.746, 6.346], [6.202, 2.205, 7.606], [6.778, 5.261, 6.807], [8.672, 8.263, 12.415], [9.443, 6.507, 6.962], [0.148, 1.1, 10.112], [5.816, 10.003, 14.128], [1.699, 2.822, 7.797], [9.465, 6.393, 8.593], [7.808, 2.2, 5.555], [2.587, 8.607, 11.39], [5.674, 6.38, 10.779], [3.26, 8.761, 6.123], [0.249, 5.521, 10.774], [5.09, 1.649, 5.29], [9.194, 1.832, 6.332], [2.735, 1.574, 9.859], [2.37, 6.553, 13.866], [9.324, 9.931, 8.485], [7.358, 7.257, 12.554], [3.969, 6.852, 8.989], [2.619, 8.9, 7.601], [6.53, 4.688, 8.307], [1.553, 2.035, 12.225], [6.971, 0.183, 13.238], [3.077, 2.262, 8.433], [6.088, 8.315, 7.253], [6.265, 6.781, 6.762], [9.521, 6.358, 10.229], [0.005, 1.753, 14.883], [3.602, 1.123, 5.776], [6.446, 4.957, 12.902], [8.343, 5.433, 6.462], [1.749, 6.509, 7.963], [8.065, 9.752, 12.463], [2.089, 10.142, 11.607], [5.746, 3.326, 8.684], [9.285, 0.891, 9.187], [5.024, 7.586, 9.962], [5.972, 8.356, 8.885], [3.092, 10.142, 5.273], [4.138, 3.494, 8.534], [6.761, 1.356, 18.089], [0.424, 8.122, 21.704], [0.473, 9.873, 23.658], [6.293, 9.837, 16.718], [1.839, 9.871, 22.184], [1.67, 8.107, 17.969], [6.859, 9.848, 19.932], [7.088, 2.864, 22.202], [0.376, 8.063, 19.578], [5.676, 1.119, 21.714], [8.218, 2.811, 18.492], [1.658, 1.034, 18.057], [9.68, 4.615, 23.294], [1.589, 4.828, 18.024], [8.532, 9.869, 23.724], [0.259, 4.633, 19.577], [8.383, 2.863, 11.72], [8.199, 4.614, 21.915], [6.958, 4.554, 18.133], [7.088, 6.365, 22.202], [3.274, 9.869, 23.718], [8.534, 6.369, 23.724], [1.839, 2.87, 22.181], [9.613, 6.364, 19.642], [5.554, 8.094, 19.527], [2.24, 3.018, 16.194], [9.048, 10.329, 16.177], [7.091, 9.866, 22.198], [1.273, 9.864, 20.05], [9.513, 4.632, 14.092], [5.718, 2.865, 23.674], [5.672, 4.614, 21.716], [1.838, 6.371, 22.184], [2.954, 8.122, 21.9], [1.649, 6.408, 20.032], [8.202, 8.116, 21.91], [9.678, 8.117, 23.294], [5.509, 4.607, 19.579], [6.843, 6.322, 20.061], [5.674, 8.11, 21.715], [8.532, 2.864, 23.727], [9.68, 1.118, 23.293], [5.718, 6.363, 23.674], [2.997, 9.963, 17.877], [0.422, 4.62, 21.702], [5.402, 1.152, 19.56], [7.798, 1.142, 14.324], [9.486, 4.418, 17.949], [0.475, 2.87, 23.659], [2.903, 2.941, 18.112], [6.851, 2.88, 20.1], [4.421, 4.618, 23.296], [5.717, 9.867, 23.665], [2.992, 6.378, 18.402], [4.335, 2.873, 19.718], [2.956, 1.119, 21.898], [9.659, 2.944, 19.944], [4.421, 8.118, 23.296], [9.069, 6.585, 16.418], [4.229, 7.942, 17.765], [0.381, 1.225, 19.616], [2.952, 4.623, 21.9], [0.474, 6.369, 23.66], [7.849, 9.885, 17.991], [0.427, 1.124, 21.702], [4.422, 1.117, 23.294], [9.177, 0.862, 18.704], [1.664, 2.928, 19.894], [8.205, 1.117, 21.907], [8.159, 6.227, 18.229], [3.275, 2.87, 23.71], [3.275, 6.372, 23.715], [3.791, 6.946, 14.546], [4.299, 9.871, 19.513], [6.345, 1.181, 12.13], [0.007, 8.398, 15.934], [6.14, 6.288, 15.45], [8.043, 6.134, 14.485], [5.144, 8.295, 15.636], [4.118, 4.692, 17.94], [2.539, 1.528, 14.542], [1.221, 6.627, 15.022], [6.994, 7.898, 18.106], [4.19, 1.295, 17.703], [4.337, 6.397, 19.858], [5.966, 1.338, 15.948], [8.377, 2.427, 16.393], [4.631, 2.642, 14.811], [4.76, 4.853, 14.347], [10.342, 3.771, 12.133], [3.138, 9.921, 15.918], [0.298, 4.371, 15.896]]}, "structure_after_r2SCAN": {"cell_angstrom": [10.5, 10.5, 29.0], "elements": "O Si Si O O Si Si O O Si O O O O O O Si Si O O O O O Si O O O O O Si O O Si Si Si O O O O O Si O Si O O Si O Si O O O O O O Si Si Si O Si O Si O O O O O Si Si Si O O O O O O O Hf O O Hf Hf O Hf O Hf O O Hf O O O Hf O O Hf O Hf O O Hf O O O O Hf O O O Hf Hf O O O Hf O Hf O Hf O O O Hf O Hf O Hf O O O Hf O O Hf O O Hf O Hf O O O Hf O O O O O Pr O Dy Dy O Pr O O O O Dy O O Dy Pr O Pr", "tags": "01110110100100100000110011110000010110001101001101000110001101001101100012212112121121211212222111121122221221122221211121122112121112212211212211111111111111111111", "positions_angstrom": [[3.617, 1.126, 7.406], [9.462, 1.456, 15.243], [7.261, 2.062, 10.982], [7.926, 0.919, 10.036], [2.63, 7.328, 5.58], [7.015, 6.139, 11.69], [1.615, 1.109, 10.875], [6.095, 4.151, 5.817], [9.674, 8.033, 13.672], [1.507, 3.139, 6.202], [9.418, 0.23, 6.034], [1.883, 8.176, 10.023], [2.141, 4.634, 5.963], [0.182, 6.115, 6.026], [6.093, 2.86, 10.18], [10.441, 2.784, 5.87], [6.279, 2.517, 6.007], [1.749, 6.162, 6.356], [7.219, 9.412, 6.885], [8.988, 1.961, 7.956], [2.327, 7.802, 12.673], [8.289, 5.718, 10.81], [2.459, 2.173, 5.306], [8.832, 9.543, 6.986], [9.796, 8.86, 18.067], [4.227, 8.635, 10.957], [9.542, 7.991, 10.903], [2.936, 5.176, 13.537], [9.32, 8.074, 6.59], [2.61, 7.685, 8.675], [4.846, 8.746, 6.346], [6.202, 2.205, 7.606], [6.778, 5.261, 6.807], [8.897, 8.447, 12.319], [9.443, 6.507, 6.962], [0.143, 1.122, 10.103], [6.396, 10.069, 14.229], [1.699, 2.822, 7.797], [9.465, 6.393, 8.593], [7.808, 2.2, 5.555], [2.629, 8.689, 11.363], [5.729, 6.479, 10.817], [3.26, 8.761, 6.123], [0.378, 5.636, 10.71], [5.09, 1.649, 5.29], [9.194, 1.832, 6.332], [2.769, 1.504, 9.812], [2.692, 6.738, 13.893], [9.324, 9.931, 8.485], [7.507, 7.532, 12.482], [3.969, 6.852, 8.989], [2.619, 8.9, 7.601], [6.53, 4.688, 8.307], [1.654, 2.19, 12.062], [7.384, 0.379, 13.253], [3.077, 2.262, 8.433], [6.088, 8.315, 7.253], [6.265, 6.781, 6.762], [9.641, 6.475, 10.202], [0.396, 1.523, 14.533], [3.602, 1.123, 5.776], [6.691, 5.166, 12.915], [8.343, 5.433, 6.462], [1.749, 6.509, 7.963], [8.503, 10.007, 12.452], [2.075, 10.203, 11.611], [5.746, 3.326, 8.684], [9.277, 0.89, 9.178], [5.022, 7.614, 9.951], [5.972, 8.356, 8.885], [3.092, 10.142, 5.273], [4.138, 3.494, 8.534], [7.176, 1.717, 17.671], [0.825, 8.423, 21.434], [0.874, 10.175, 23.389], [6.244, 10.066, 16.988], [2.24, 10.173, 21.914], [1.989, 8.432, 17.666], [7.233, 10.149, 19.691], [7.489, 3.166, 21.933], [0.762, 8.362, 19.316], [6.077, 1.421, 21.444], [8.643, 3.089, 18.217], [2.045, 1.246, 17.813], [10.08, 4.917, 23.025], [1.963, 5.113, 17.8], [8.932, 10.17, 23.454], [0.645, 4.928, 19.346], [8.432, 2.968, 11.51], [8.6, 4.916, 21.646], [7.36, 4.825, 17.909], [7.489, 6.667, 21.932], [3.675, 10.171, 23.449], [8.934, 6.67, 23.454], [2.24, 3.172, 21.912], [10.02, 6.66, 19.472], [5.898, 8.439, 19.224], [2.47, 3.243, 16.012], [9.21, 10.501, 15.99], [7.492, 10.168, 21.928], [1.633, 10.144, 19.824], [9.789, 4.706, 13.924], [6.119, 3.166, 23.405], [6.073, 4.916, 21.446], [2.238, 6.673, 21.914], [3.355, 8.423, 21.63], [2.06, 6.73, 19.76], [8.603, 8.418, 21.641], [10.079, 8.419, 23.024], [5.887, 4.91, 19.298], [7.241, 6.641, 19.802], [6.074, 8.412, 21.446], [8.933, 3.166, 23.458], [10.081, 1.42, 23.023], [6.119, 6.665, 23.405], [3.48, 10.272, 17.614], [0.823, 4.922, 21.433], [5.83, 1.489, 19.267], [8.102, 1.491, 14.266], [9.851, 4.776, 17.774], [0.876, 3.172, 23.39], [3.254, 3.246, 17.877], [7.255, 3.116, 19.826], [4.822, 4.92, 23.027], [6.118, 10.169, 23.396], [3.341, 6.665, 18.117], [4.741, 3.209, 19.478], [3.357, 1.421, 21.628], [10.07, 3.217, 19.672], [4.822, 8.419, 23.027], [9.422, 6.804, 16.199], [4.506, 8.257, 17.546], [0.768, 1.484, 19.352], [3.353, 4.925, 21.63], [0.875, 6.67, 23.391], [8.166, 10.161, 17.79], [0.828, 1.426, 21.432], [4.823, 1.419, 23.025], [9.513, 1.068, 18.563], [2.061, 3.203, 19.637], [8.606, 1.419, 21.638], [8.55, 6.515, 18.069], [3.676, 3.172, 23.441], [3.676, 6.673, 23.446], [4.11, 7.207, 14.545], [4.65, 10.197, 19.328], [6.521, 1.233, 12.187], [0.264, 8.607, 15.765], [6.523, 6.421, 15.399], [8.367, 6.25, 14.321], [5.629, 8.395, 15.597], [4.488, 4.98, 17.624], [2.796, 1.8, 14.262], [1.566, 6.815, 15.063], [7.322, 8.116, 17.768], [4.551, 1.634, 17.561], [4.736, 6.69, 19.543], [5.95, 1.33, 15.728], [9.323, 2.712, 16.264], [4.863, 2.874, 14.666], [5.058, 5.03, 14.396], [10.411, 3.817, 11.949], [3.744, 10.479, 15.648], [0.621, 4.633, 15.753]]}, "notes_on_the_results": {"known_limit": "Where our DFT code holds a lanthanide's 4f shell in the core, it uses pslibrary's PAW files with an added f projector. That projector was set by agreement with VASP, so a repeat in VASP isn't wholly independent. "}, "run_times": ["melt and quench of 2 cells with the learned potential PET-MAD, 64 runs (164 atoms): 3,172 to 6,674 s each on 4 vCPUs (AMD EPYC, Intel Xeon).", "r²SCAN relaxation in our DFT code, 128 runs (164 atoms): 151 to 1,107 s each on 16 vCPUs (AMD EPYC, Intel Xeon).", "HSE06 single point in our DFT code, 4 runs (164 atoms): 592 to 872 s each on 16 vCPUs (AMD EPYC, Intel Xeon)."]}